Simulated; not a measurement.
{"subject": "Segregation of F as an interstitial to the (111) twin boundary of NiSi (MnP type)", "series": ["Guests as interstitials at the (111) twin boundary of NiSi (MnP type), in which the guest changes", "F as an interstitial at the grain boundaries of NiSi (MnP type), in which the boundary changes"], "method": "Plane-wave PAW r²SCAN, at a cutoff of 570 eV, with no spin–orbit coupling, zero-point energy or entropy. The periodic cell has 240 sites and one guest for every 1.14 nm² of the boundary, 10.1 Å from its images. Its size is fixed, and its second boundary, whose atoms are held, is 12.7 Å away. The learned potential PET-MAD proposed forms at the boundary from 66 starts. r²SCAN relaxed 7 of those forms, mostly the likeliest to be lowest. The perfect crystal, in a cell of 96 sites, was searched likewise. The potential also started the guest on the host's sites, with that atom pushed into a hole or onto the face, and in further holes. Forms that DFT found lower from those are included. Throughout, the perfect crystal included, the guest is an added atom. It may prefer another sort of site, which isn't compared here. A guest beside a vacancy wasn't tried, and a large one may lie lower there. Relaxations ran to 0.015 eV/Å, looser than the program's default, on 4 k-points with a Gaussian smearing of 0.25 eV. Each energy is a single point on 21 k-points, at a smearing of 0.15 eV, with a search for lower electronic states, extrapolated to no smearing. In those the program solves a few k-points and interpolates to the rest, which isn't its default, and the search's trials take a coarser mesh. The other cells' meshes are about as dense. The other methods are such single points on r²SCAN's lowest structures, scaled to their own volume of NiSi: PBEsol (510 eV, lengths × 0.9978) and RPBE (510 eV, lengths × 1.0162). Neighbours are an element's atoms up to 1.25 times as far as its nearest. A segregation energy is a form's energy less that of the guest's lowest form in the perfect crystal, so a negative one means that the boundary binds it. Whether the guest would dissolve or precipitate isn't tested.", "known_errors": "In our tests on 6 cases in conducting compounds, twice the area moved the lowest segregation energy by 0.03 eV on average (3% of the mean size, and at most 0.05 eV), and the change in the work of separation by 0.02 eV on average (2% of the mean size, and at most 0.03 eV). Harder searches on other potentials found a form over 0.05 eV lower, in the bulk or at the boundary, in 1 of 20 random cases, and on the faces in 1 of 20. The wider cells were of NiAl, RuAl and TiN, the searches were in those, ZrN and TaN, and neither had a silicide or an antisite. An added guest in a conducting compound has many forms. ", "lab_check": "Too few measurements could be compared to pass or fail our segregation energies in conducting compounds. Against the only one, a loosely measured free energy in NiAl, r²SCAN bound the guest too strongly, by 438% of the measured size.", "clean_boundary": {"method": "r²SCAN", "crystal": "MnP type", "disorientation_deg": 83.43, "energy_J_m2": 0.748, "excess_volume_A": 0.21, "work_of_separation_J_m2": 3.09, "roomiest_hole_radius_A": 2.15, "roomiest_hole_radius_in_the_bulk_A": 1.93, "repeat_in_coincidence_cells": 1, "found_by": "A search of 1,863 trials on interatomic potentials, ranked by the learned PET-MAD, varied the grains' slide, the boundary's number of atoms and its repeat, at the crystal's composition. r²SCAN relaxed the lowest candidates, and this is the lowest of those that ended soundly, or the simplest that ties with it."}, "in_the_perfect_crystal": [{"form": "interstitial", "r²SCAN": {"nearest_site_of_the_clean_cell_A": 0.79, "guest_to_neighbours_A": {"Si": [1.63], "Ni": [1.98, 2.13]}, "guest_Voronoi_volume_A3": 11.4, "largest_move_of_the_host_A": 0.86, "guest_Bader_charge_e": -0.93}}, {"form": "interstitial", "r²SCAN": {"nearest_site_of_the_clean_cell_A": 1.02, "guest_to_neighbours_A": {"Si": [1.67], "Ni": [2.0, 2.15, 2.15]}, "guest_Voronoi_volume_A3": 11.0, "largest_move_of_the_host_A": 0.65, "guest_Bader_charge_e": -0.93, "above_the_lowest_eV": 0.11}}], "at_the_boundary": [{"form": "near a site of Ni, whose atom it has pushed into a hole, on the plane", "such_places_per_nm2": 2.63, "r²SCAN": {"site_without_the_guest": {"neighbours": "6 Si at a mean 2.43 Å and 5 Ni at a mean 2.81 Å", "Voronoi_volume_A3": 12.9}, "guest_to_the_pushed_atom_A": 2.49, "guest_off_that_site_A": 1.1, "guest_to_neighbours_A": {"Si": [1.82, 1.82], "Ni": [2.49, 2.78, 2.88, 2.88]}, "guest_Voronoi_volume_A3": 12.5, "largest_move_of_the_host_but_for_the_pushed_atom_A": 0.2, "guest_Bader_charge_e": -0.99, "segregation_energy_eV": -1.65}}, {"form": "interstitial, on the plane", "such_places_per_nm2": 2.63, "r²SCAN": {"nearest_site_of_the_clean_cell_A": 1.25, "guest_to_neighbours_A": {"Si": [1.76, 1.76], "Ni": [2.15]}, "guest_Voronoi_volume_A3": 13.2, "largest_move_of_the_host_A": 0.51, "guest_Bader_charge_e": -0.99, "segregation_energy_eV": -1.56}}, {"form": "interstitial, 0.8 Å from the plane", "such_places_per_nm2": 5.25, "r²SCAN": {"nearest_site_of_the_clean_cell_A": 1.26, "guest_to_neighbours_A": {"Si": [1.68], "Ni": [2.05, 2.08]}, "guest_Voronoi_volume_A3": 11.9, "largest_move_of_the_host_A": 0.51, "guest_Bader_charge_e": -0.93, "segregation_energy_eV": -1.19}}, {"form": "near a site of Ni, whose atom it has pushed into a hole, 1.2 Å from the plane", "such_places_per_nm2": 5.25, "r²SCAN": {"site_without_the_guest": {"neighbours": "5 Si at a mean 2.33 Å and 5 Ni at a mean 2.75 Å", "Voronoi_volume_A3": 12.7}, "guest_to_the_pushed_atom_A": 2.79, "guest_off_that_site_A": 1.08, "guest_to_neighbours_A": {"Si": [1.66], "Ni": [2.11]}, "guest_Voronoi_volume_A3": 14.1, "largest_move_of_the_host_but_for_the_pushed_atom_A": 0.58, "guest_Bader_charge_e": -0.92, "segregation_energy_eV": -1.07}}, {"form": "interstitial, on the plane", "such_places_per_nm2": 2.63, "r²SCAN": {"nearest_site_of_the_clean_cell_A": 1.67, "guest_to_neighbours_A": {"Ni": [1.93, 1.93], "Si": [2.32, 2.32, 2.48, 2.48]}, "guest_Voronoi_volume_A3": 11.5, "largest_move_of_the_host_A": 0.26, "guest_Bader_charge_e": -0.78, "segregation_energy_eV": -1.04}}, {"form": "interstitial, 2.2 Å from the plane", "such_places_per_nm2": 5.25, "r²SCAN": {"nearest_site_of_the_clean_cell_A": 0.78, "guest_to_neighbours_A": {"Si": [1.67], "Ni": [2.02, 2.1]}, "guest_Voronoi_volume_A3": 12.0, "largest_move_of_the_host_A": 0.92, "guest_Bader_charge_e": -0.91, "segregation_energy_eV": -0.88}}], "lowest_form": {"segregation_energy_eV": {"r²SCAN": -1.65, "PBEsol": -1.85, "RPBE": -1.5}, "agreement": "The methods agree on the sign. In r²SCAN, PBEsol and RPBE the boundary binds the guest. They span 0.35 eV, or 19% of the largest."}, "cohesion": {"method": "The cell is parted at the weakest cut that was found for the clean boundary (others may be as weak) by 13 Å of vacuum, with a dipole correction, and relaxed. The change in the work of separation is the guest's energy on the faces less that in its lowest form at the boundary (Rice and Wang's measure), so a positive one strengthens it and a negative one embrittles it. This is ideal brittle parting, with no plasticity, and it matters only as far as the guest gathers there. r²SCAN relaxed 4 of the potential's forms on the faces.", "lab_check": "Too few measurements could be compared to pass or fail our changes to cohesion in conducting compounds. r²SCAN had the right sign for 0 of 2 guests that mechanical tests find to strengthen NiAl's boundaries, or for 2 of 2 with the guest left where the cut finds it. No other compound was checked.", "with_the_guest_in_its_lowest_form_on_or_just_under_either_face": {"form": "added, 1.6 Å beyond the outermost plane of a face that ends in Ni and Si", "r²SCAN": {"guest_to_neighbours_A": {"Si": [1.6]}, "largest_move_of_the_host_A": 0.11, "guest_Bader_charge_e": -0.88, "change_in_work_function_eV": 0.19, "segregation_energy_eV": -5.26}, "change_in_work_of_separation_eV_per_guest": {"r²SCAN": -3.62, "PBEsol": -3.46, "RPBE": -3.58}, "at_this_coverage": {"r²SCAN": {"J_m2": -0.51, "percent_of_the_clean_work": -16.4}}, "agreement": "The methods agree on the sign. In r²SCAN, PBEsol and RPBE it lowers the work of separation of the boundary. They span 0.16 eV, or 4% of the largest."}, "with_the_guest_left_where_that_cut_finds_it": {"form": "added, 1.0 Å beyond the outermost plane of a face that ends in Ni", "r²SCAN": {"guest_to_neighbours_A": {"Si": [1.74], "Ni": [2.11]}, "largest_move_of_the_host_A": 0.39, "guest_Bader_charge_e": -0.84, "change_in_work_function_eV": 0.13, "segregation_energy_eV": -3.87}, "change_in_work_of_separation_eV_per_guest": {"r²SCAN": -2.22, "PBEsol": -2.14, "RPBE": -2.24}, "at_this_coverage": {"r²SCAN": {"J_m2": -0.31, "percent_of_the_clean_work": -10.1}}, "agreement": "The methods agree on the sign. In r²SCAN, PBEsol and RPBE it lowers the work of this parting, which isn't the easiest. They span 0.10 eV, or 4% of the largest."}}, "structure": {"about": "The lowest form at the boundary, relaxed in r²SCAN, in Å, from the guest outwards. The boundary is normal to z.", "cell": [[10.385, 6.233, 0.0], [-7.94, 6.233, 0.0], [0.0, 0.0, 25.423]], "atoms": "F 0.00 0.00 0.00; Si -0.32 -1.04 -1.46; Si -0.32 -1.04 1.46; Ni 0.49 2.44 0.00; Si 2.02 1.33 1.22; Si 2.02 1.34 -1.22; Ni 0.46 -2.75 0.00; Ni -2.53 -0.25 -1.36; Ni -2.53 -0.26 1.36; Si -1.75 1.94 1.59; Si -1.75 1.94 -1.59; Ni 1.37 -0.22 2.78; Ni 1.37 -0.22 -2.78; Si 2.15 -1.95 -1.32; Si 2.15 -1.95 1.32; Ni 0.42 2.29 2.52; Ni 0.42 2.29 -2.52; Ni -1.76 -2.76 -1.57; Ni -1.76 -2.76 1.57; Ni 3.60 -0.24 1.30; Ni 3.60 -0.23 -1.30; Ni -1.53 3.65 0.00; Ni -0.74 -1.41 3.76; Ni -0.74 -1.41 -3.76; Si -2.45 0.13 3.53; Si -2.45 0.14 -3.53; Si -0.02 0.79 4.26; Si -0.02 0.79 -4.26; Si 0.27 4.31 1.36; Si 0.27 4.31 -1.36; Si -4.20 1.31 1.14; Si -4.20 1.31 -1.14; Si 0.00 -4.29 -1.66; Si 0.00 -4.29 1.66; Si -3.97 -1.95 1.34; Si -3.97 -1.95 -1.34; Ni 2.54 3.55 1.55; Ni 2.54 3.55 -1.55; Si 1.51 -2.20 -3.89; Si 1.51 -2.20 3.89; Ni -1.75 2.31 4.00; Ni -1.75 2.31 -4.00; Si 4.32 2.01 1.68; Si 4.32 2.01 -1.68; Si 3.66 0.13 3.52; Si 3.66 0.13 -3.52; Ni 2.23 -3.93 -2.48; Ni 2.23 -3.93 2.48; Si 2.15 3.07 3.83; Si 2.15 3.07 -3.83; Ni 4.38 -2.73 -1.59; Ni 4.39 -2.73 1.58; Si -2.15 -3.18 -3.84; Si -2.15 -3.18 3.84; Ni -4.74 -0.21 2.76; Ni -4.74 -0.21 -2.76; Ni 2.24 1.06 5.00; Ni 2.24 1.06 -5.00; Ni 0.09 -3.93 -4.01; Ni 0.09 -3.93 4.01; Si -2.42 -4.94 1.14; Si -2.42 -4.94 -1.14; Si -0.32 4.03 3.90; Si -0.32 4.04 -3.90; Ni 5.69 1.05 0.00; Si 5.79 -0.87 1.33; Si 5.79 -0.87 -1.33; Ni -3.88 -3.93 -2.51; Ni -3.88 -3.93 2.51; Si -0.63 -1.11 6.01; Si -0.63 -1.11 -6.01; Ni -2.89 -1.43 -5.27; Ni -2.89 -1.43 5.27; Ni -5.66 -2.67 0.00; Si -3.97 3.06 3.82; Si -3.97 3.06 -3.82; Ni 3.22 -1.43 5.25; Ni 3.22 -1.43 -5.25; Ni 4.38 2.30 4.03; Ni 4.38 2.30 -4.03; Ni -3.87 1.07 5.00; Ni -3.87 1.07 -5.00; Si -4.60 -2.17 -3.91; Si -4.60 -2.18 3.91; Si -6.41 -0.90 1.30; Si -6.41 -0.90 -1.30; Ni -6.54 1.01 0.00; Ni 0.11 1.06 6.55; Ni 0.11 1.06 -6.55; Ni 5.37 -1.38 3.70; Ni 5.37 -1.38 -3.70; Ni 1.07 -2.65 6.18; Ni 1.07 -2.65 -6.18; Si -2.15 1.82 6.32; Si -2.15 1.82 -6.32; Si 1.81 -0.48 6.76; Si 1.81 -0.48 -6.76; Si 1.50 2.82 6.40; Si 1.50 2.82 -6.40; Ni -0.76 3.59 6.18; Ni -0.76 3.59 -6.19; Ni 1.39 4.81 5.26; Ni 1.39 4.81 -5.26; Si 6.09 0.77 4.27; Si 6.09 0.77 -4.27; Ni -2.03 -5.17 5.01; Ni -2.04 -5.17 -5.01; Si -6.12 0.78 4.25; Si -6.12 0.78 -4.25; Si 3.96 1.82 6.33; Si 3.96 1.82 -6.33; Si -0.32 -4.41 6.33; Si -0.32 -4.41 -6.33; Ni -2.05 -0.16 7.48; Ni -2.04 -0.16 -7.49; Si -2.78 -3.42 -6.41; Si -2.78 -3.42 6.41; Ni -6.85 -1.38 3.67; Ni -6.85 -1.38 -3.68; Si 3.33 -3.42 6.40; Si 3.33 -3.42 -6.40; Ni 7.48 -0.21 -2.79; Ni 7.48 -0.21 2.79; Si -4.30 -0.47 6.76; Si -4.30 -0.47 -6.76; Si 5.48 -1.12 5.97; Si 5.48 -1.12 -5.98; Ni -1.06 -2.67 7.74; Ni -1.06 -2.67 -7.74; Ni -5.03 -2.65 -6.19; Ni -5.03 -2.65 6.19; Ni 4.07 -0.17 7.48; Ni 4.07 -0.17 -7.48; Ni -8.64 -0.24 -1.30; Ni -8.64 -0.24 1.30; Si -0.32 0.59 8.83; Si -0.32 0.59 -8.83; Si 1.20 -2.37 8.47; Si 1.20 -2.37 -8.47; Ni -6.01 1.05 6.54; Ni -6.01 1.05 -6.54; Ni -2.89 3.57 7.73; Ni -2.89 3.57 -7.73; Si -6.74 -1.12 5.96; Si -6.74 -1.12 -5.96; Ni 1.09 2.33 8.71; Ni 1.09 2.33 -8.71; Ni 6.21 1.05 6.55; Ni 6.21 1.05 -6.55; Ni 3.22 3.57 7.72; Ni 3.22 3.57 -7.73; Ni 1.93 -0.21 -9.05; Ni 1.93 -0.21 9.05; Si -8.57 0.14 3.51; Si -8.57 0.14 -3.51; Si -0.64 3.86 8.47; Si -0.64 3.86 -8.47; Si -2.79 1.57 8.91; Si -2.79 1.57 -8.91; Si 3.32 1.57 8.91; Si 3.32 1.57 -8.91; Si -2.47 -1.73 9.21; Si -2.47 -1.73 -9.22; Ni -4.18 -0.21 -9.05; Ni -4.18 -0.21 9.05; Si 3.64 -1.73 9.21; Si 3.64 -1.74 -9.21; Ni -0.20 -1.38 9.96; Ni -0.20 -1.38 -9.96; Ni -3.19 -3.90 8.72; Ni -3.19 -3.90 -8.72; Si -4.91 -2.37 8.47; Si -4.91 -2.37 -8.47; Si -0.96 -4.67 8.91; Si -0.96 -4.67 -8.91; Ni -5.02 2.33 8.71; Ni -5.02 2.33 -8.71; Si 1.81 4.50 9.21; Si 1.81 4.50 -9.21; Si 7.92 -0.48 6.77; Si 7.92 -0.48 -6.77; Ni -1.05 2.34 10.23; Ni -1.05 2.34 -10.23; Si 5.78 0.59 8.83; Si 5.78 0.59 -8.83; Si -6.43 0.59 8.83; Si -6.43 0.59 -8.83; Ni 0.78 -3.89 10.23; Ni 0.78 -3.89 -10.23; Ni -8.15 -0.17 7.48; Ni -8.15 -0.17 -7.48; Si -0.98 0.35 11.38; Si -0.98 0.35 -11.38; Si 1.17 2.67 11.06; Si 1.17 2.67 -11.06; Si 1.46 -0.66 11.41; Si 1.46 -0.66 -11.41; Ni 2.90 1.13 11.16; Ni 2.90 1.13 -11.16; Ni 5.05 2.34 10.23; Ni 5.05 2.34 -10.23; Ni 5.91 -1.38 9.96; Ni 5.91 -1.38 -9.96; Ni -3.21 1.13 11.16; Ni -3.21 1.13 -11.16; Ni -2.43 -1.36 11.41; Ni -2.43 -1.36 -11.41; Ni -6.31 -1.38 9.96; Ni -6.31 -1.38 -9.96; Si -0.70 -2.90 11.58; Si -0.70 -2.90 -11.58; Si 3.00 -3.56 11.06; Si 3.00 -3.56 -11.06; Si -3.11 -3.56 11.06; Si -3.11 -3.56 -11.06; Ni 3.68 -1.36 11.41; Ni 3.68 -1.36 -11.41; Ni 8.04 -0.22 -9.05; Ni 8.04 -0.22 9.05; Si -2.53 3.33 11.58; Si -2.53 3.33 -11.58; Si -4.65 -0.66 11.41; Si -4.65 -0.66 -11.41; Ni -1.38 -5.10 11.16; Ni -1.38 -5.10 -11.16; Si 5.12 0.36 11.38; Si 5.12 0.36 -11.38; Ni 1.85 4.88 11.41; Ni 1.85 4.88 -11.41; Si 3.58 3.33 11.58; Si 3.58 3.33 -11.58; Ni 0.71 1.10 12.71; Ni 1.60 -2.59 12.71; Ni -0.23 3.64 12.71; Si -7.09 0.36 11.38; Si -7.09 0.36 -11.38; Si 7.57 -0.66 11.41; Si 7.57 -0.66 -11.41; Ni -4.51 -2.60 12.71; Ni -5.40 1.10 12.71; Ni 6.81 1.10 12.71"}, "run_times": ["relaxations with the learned potential PET-MAD, which propose the guest's sites, 4 runs (96 to 240 atoms): 335 to 808 s each on 16 vCPUs (AMD EPYC, Intel Xeon).", "r²SCAN relaxation, 11 runs (96 to 97 atoms): 163 to 411 s each on 8 vCPUs (AMD EPYC, Intel Xeon).", "r²SCAN single point, with a search for lower electronic states, in the DFT code, 3 runs (96 to 97 atoms): 541 to 1,703 s each on 8 vCPUs (AMD EPYC, Intel Xeon).", "PBEsol stresses of the perfect crystal, for its lattice, in the DFT code (8 atoms): 54 s on 16 vCPUs (AMD EPYC).", "PBEsol single point, with a search for lower electronic states, in the DFT code, 2 runs (96 to 97 atoms): 291 to 304 s each on 8 vCPUs (AMD EPYC).", "RPBE stresses of the perfect crystal, for its lattice, in the DFT code (8 atoms): 49 s on 16 vCPUs (AMD EPYC).", "RPBE single point, with a search for lower electronic states, in the DFT code, 2 runs (96 to 97 atoms): 344 to 359 s each on 8 vCPUs (AMD EPYC).", "r²SCAN relaxation, 12 runs (240 to 241 atoms): 236 to 720 s each on 16 vCPUs (AMD EPYC, Intel Xeon).", "r²SCAN single point, with a search for lower electronic states, in the DFT code (240 atoms): 1,154 s on 32 vCPUs (Intel Xeon).", "r²SCAN relaxation, 11 runs (240 to 241 atoms): 14 to 36 s each on one H100.", "r²SCAN single point, with a search for lower electronic states, in the DFT code, 9 runs (240 to 241 atoms): 72 to 131 s each on one H100.", "PBEsol single point, with a search for lower electronic states, in the DFT code, 5 runs (240 to 241 atoms): 37 to 67 s each on one H100.", "RPBE single point, with a search for lower electronic states, in the DFT code, 5 runs (240 to 241 atoms): 41 to 80 s each on one H100."]}